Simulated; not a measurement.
{"formula": "Bi5S7", "space_group": "C2/m", "property": "vacancy", "of": {"defect": "Bi vacancy", "charge": 0}, "method": {"name": "r²SCAN+rVV10 supercell, relaxed in a fixed cell", "program": "dft", "known_error": "In 25 pure metals the vacancy's energy was 0.3 eV from the measured one on average and up to 1.1 eV off; no alloy or metallic compound was checked, and of magnetic compounds only two oxides, whose O vacancies were 0.3 and 0.9 eV too high."}, "notes": ["An element's sites are numbered in the order in which the structure lists them.", "The values leave out spin–orbit coupling."], "caution": "Some of these results are doubtful; see the notes after them.", "structure": {"cell": {"a": 13.099, "b": 4.137, "c": 11.818, "beta": 105.68}, "sites": [["Bi", "2a", 0, 0, 0], ["Bi", "4i", 0.1194, 0, 0.4348], ["Bi", "4i", 0.3113, 0, 0.1769], ["S", "2d", 0, 0.5, 0.5], ["S", "4i", 0.0476, 0, 0.784], ["S", "4i", 0.2695, 0, 0.6454], ["S", "4i", 0.3433, 0, 0.9571]], "relaxed_in": "r²SCAN+rVV10", "starting_structure": "a calculated one from the Alexandria database"}, "values": {"formation_energy_with_its_atom_put_in_its_element_eV": null, "element_as": null, "change_of_net_moment_muB": null}, "ground_state": {"method": "r²SCAN+rVV10", "program": "dft", "energy_above_hull_meV_per_atom": 69, "magnetic_order": "none"}, "notes_on_the_results": {"notes": ["Another defect let the crystal relax to a form that is 8 meV per atom lower, so the crystal may be unstable, though in a metal so small a gain may come from the sampling of k-points.", "Its energy isn't settled. Of the 33 atoms over 5.8 Å away, it moves 2 by more than the 0.5 Å that is allowed. The largest such move is S's 0.51 Å, so the supercell may be too small for it, or the crystal unstable. In a supercell of 60 atoms that repeats every 11.8 Å, the calculation gave −1.55 eV for the vacancy on Bi1, against rhombohedral Bi (space group R-3m). A lone vacancy's energy in this crystal may be very different, so nothing here counts as a value. A learned potential (PET-OMat) gave DFT its first guess."]}, "run_times": {"this_property": ["The learned potential PET-OMat, relaxations of a supercell with a vacancy (59 atoms, 3 defect positions): 2.2 min on 16 vCPUs (AMD EPYC).", "r²SCAN+rVV10 relaxation in a fixed cell, 9 runs (18 k-points): from 39 s (59 atoms, 5 steps) to 2.7 min (59 atoms, 11 steps) on 16 vCPUs (Intel Xeon), summing to 15 min.", "r²SCAN+rVV10 single point, 7 runs: from 24 s (59 atoms, 18 k-points) to 5.4 min (60 atoms, 96 k-points) on 16 vCPUs (Intel Xeon), summing to 13 min.", "r²SCAN+rVV10 single point (12 atoms, 90 k-points): 16 s on 4 vCPUs (Intel Xeon).", "Together these used 7.9 vCPU-hours.", "Its runs, timed or not, include those on the perfect crystal, but not any shared ones behind its element's energy."]}}